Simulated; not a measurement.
{"formula": "Li4CeY3S8", "space_group": "R-3m", "property": "band gap", "method": {"name": "HSE06, without phonons or spin–orbit coupling", "program": "dft", "known_error": "We have no test on such magnets, and in our tests on 44 magnetic insulators of 3d metals HSE06 missed the measured gap by 0.7 eV on average."}, "notes": ["Whether the gap is direct is left open, since the calculated cell is nearly 4 copies of a smaller one, whose bands it folds together.", "The remaining notes are on the crystal's structure and ground state.", "r²SCAN leaves the 4f electron of trivalent Ce at the Fermi level, which can make an insulator a metal. A partly filled 4f shell has several states in r²SCAN, and a calculation can end in one that is up to 0.1 eV per atom above the lowest.", "r²SCAN can choose the wrong magnetic order, or give one to a crystal that really has none."], "caution": "The crystal's structure or ground state is in some doubt; see the notes after the results.", "structure": {"cell": {"a": 7.916, "c": 18.549}, "sites": [["Li", "3a", 0, 0, 0], ["Li", "9e", 0.5, 0, 0], ["Ce", "3b", 0, 0, 0.5], ["Y", "9d", 0.5, 0, 0.5], ["S", "6c", 0, 0, 0.2496], ["S", "18h", 0.1622, 0.8378, 0.0827]], "relaxed_in": "r²SCAN", "starting_structure": "a calculated one from the Alexandria database"}, "values": {"band_gap_eV": 2.54, "gap_type": null, "least_direct_gap_eV": null}, "ground_state": {"method": "r²SCAN", "program": "dft", "energy_above_hull_meV_per_atom": 15, "band_gap_eV": 0.48, "magnetic_order": "ferromagnetic", "kind_of_order_is_decided_in_this_method": false}, "notes_on_the_results": {"notes": ["The remaining notes are on the crystal's structure and ground state.", "The magnetic order is undecided, since the lowest states are too close to rank with confidence. The spins lie 7.7 Å or more apart and hardly couple, so they would be paramagnetic at all but the lowest temperatures."]}, "run_times": {"this_property": ["HSE06 single point with band energies (16 atoms, 3×3×3 k-mesh, bands at 4 k-points, spin-polarised): 2.4 min on 16 vCPUs (Intel Xeon)."]}}